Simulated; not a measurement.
{"formula": "EuAl2Se4", "space_group": "Cccm", "property": "electronic permittivity and Born charges", "method": {"name": "HSE06 perturbation theory, with the ions held, on the structure from r²SCAN+rVV10, in its magnetic order", "program": "dft", "known_error": "In our tests of HSE06 on 15 magnetic insulators, beside four in which it gave no value or didn't finish, the electronic permittivity was typically 6% from the measured one, and no crystal's mean error was much over 10%, except in two compounds of Eu, whose values were 20 and 51% too high."}, "notes": ["The indices and the reflectance, at normal incidence, hold well below the gap and above the vibrations, and the polarisability is by Clausius and Mossotti's relation. A single permittivity is a mean over directions, and the single index and the reflectance follow from the mean electronic permittivity. The principal indices are listed lowest first, and the birefringence is their spread.", "Tensors have x along a and y in the plane of a and b, and a Born tensor is that of the atom at its site's listed position, with a row for each direction of the field. An element's sites are numbered in the structure's order.", "The structure's stability wasn't tested in HSE06.", "The remaining notes are on the crystal's structure and ground state.", "r²SCAN can make the volume of a compound of divalent Eu 5% too small.", "r²SCAN puts europium's filled 4f states too high, so the real gap may be much wider than r²SCAN's.", "r²SCAN+rVV10 can choose the wrong magnetic order, or give one to a crystal that really has none."], "caution": "Some of these results are doubtful; see the notes after them.", "structure": {"cell": {"a": 6.209, "b": 10.79, "c": 10.825}, "sites": [["Eu", "4a", 0, 0, 0.25], ["Al", "8l", 0.0012, 0.2595, 0], ["Se", "8k", 0.25, 0.25, 0.1692], ["Se", "8l", 0.236, 0.9187, 0]], "relaxed_in": "r²SCAN+rVV10", "starting_structure": "a calculated one from the Materials Project"}, "values": {"electronic_permittivity": 5.34, "refractive_index": 2.31, "principal_refractive_indices": [2.267, 2.269, 2.394], "birefringence": 0.127, "reflectance_below_the_gap": 0.157, "electronic_polarisability_Å3_per_formula_unit": 25.6, "electronic_permittivity_tensor": [[5.73, 0, 0], [0, 5.14, 0], [0, 0, 5.15]], "born_charges_e": [{"site": "Eu", "mean": 2.58, "tensor": [[1.96, 0, 0], [0, 2.88, 0], [0, 0, 2.91]]}, {"site": "Al", "mean": 2.45, "tensor": [[3.27, -0.29, 0], [0.01, 2.06, 0], [0, 0, 2.03]]}, {"site": "Se1", "mean": -1.87, "tensor": [[-2.13, -0.34, 0], [-0.35, -1.52, 0], [0, 0, -1.96]]}, {"site": "Se2", "mean": -1.87, "tensor": [[-2.12, 0.25, 0], [0.21, -1.98, 0], [0, 0, -1.52]]}]}, "ground_state": {"method": "r²SCAN+rVV10", "program": "dft", "energy_above_hull_meV_per_atom": 0, "magnetic_order": "ferromagnetic", "kind_of_order_is_decided_in_this_method": false}, "notes_on_the_results": {"notes": ["Those differ slightly, which adds to the error of any difference between the runs, and can by itself fail a check.", "The field's k-mesh was a little too coarse. So HSE06's response is corrected by half of the change that PBEsol+U shows from that mesh to a converged one, since HSE06's electronic permittivity changed by about that share in our tests. Uncorrected, the mean electronic permittivity is 5.27.", "Where the gap without exact exchange is narrow or closed, as it is here, HSE06's electronic permittivity can be far off.", "The remaining notes are on the crystal's structure and ground state.", "The magnetic order is undecided, since the lowest states are too close to rank with confidence.", "The gap depends on the order: in r²SCAN+rVV10 and on the same k-points, another state, with opposed spins and no net moment, has a gap that is 0.14 eV wider."]}, "run_times": {"this_property": ["HSE06 single point (14 atoms, 24 k-points, spin-polarised): 26 s on 16 vCPUs (AMD EPYC).", "HSE06 DFPT permittivity and Born charges with their ground state (14 atoms, 24 k-points, spin-polarised): 58 min on 32 vCPUs (Intel Xeon).", "PBEsol+U single point, 2 runs (14 atoms, spin-polarised): 16 s (32 k-points) and 36 s (108 k-points) on 4 vCPUs.", "PBEsol+U single point with band energies, 2 runs (14 atoms, 108 k-points, spin-polarised): 9 s (bands at 22 k-points) and 43 s (bands at 57 k-points) on 16 vCPUs.", "PBEsol+U single point with band energies (14 atoms, 108 k-points, bands at 7 k-points, spin-polarised): 31 s on 4 vCPUs (Intel Xeon).", "PBEsol+U DFPT permittivity and Born charges with their ground state (14 atoms, 24 k-points, spin-polarised): 1.7 min on 16 vCPUs (AMD EPYC).", "PBEsol+U DFPT permittivity and Born charges with their ground state (14 atoms, 48 k-points, further k-points of its own for the field's response, spin-polarised): 41 s on 16 vCPUs (AMD EPYC).", "Together these used 32 vCPU-hours."]}}